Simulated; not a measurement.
{"formula": "SrLa3Zn4", "space_group": "P4/mmm", "property": "electric field gradients and quadrupole couplings", "method": {"name": "r²SCAN", "program": "dft", "known_error": "In our tests on 74 crystals, none a known magnet or with a U, 83 quadrupole couplings lay typically 10% from the measured ones, but small ones can be far off, and in four salts with nearly degenerate d orbitals Fe's Mössbauer splittings were mostly 1.6 to 3 times too large."}, "notes": ["The gradients are for atoms at rest. Vzz is the tensor's principal value of largest size. A coupling is the size of eQVzz/h, for the isotope's tabulated quadrupole moment Q (Stone, IAEA, INDC(NDS)-0833, 2021). A site's number counts its element's sites in the structure's order.", "The gradients are those of the magnetic state, whose order, uneven filling of the orbitals or slight distortion can give a site a gradient or an asymmetry that the structure's symmetry forbids. Where it makes a site's atoms differ, the largest is given. An NQR line leaves out the hyperfine field of that order, which would split it."], "caution": "Some of these results are doubtful; see the notes after them.", "structure": {"cell": {"a": 5.359, "c": 7.541}, "sites": [["Sr", "1a", 0, 0, 0], ["La", "1b", 0, 0, 0.5], ["La", "1c", 0.5, 0.5, 0], ["La", "1d", 0.5, 0.5, 0.5], ["Zn", "4i", 0, 0.5, 0.2581]], "relaxed_in": "r²SCAN", "starting_structure": "a calculated one from the Alexandria database"}, "values": {"sites": {"Sr": {"Vzz_1e21_V_per_m2": 0.31, "asymmetry": 0.0, "isotope": "87Sr", "quadrupole_coupling_size_MHz": 2.27, "highest_NQR_line_MHz": 0.379}, "La1": {"Vzz_1e21_V_per_m2": 3.22, "asymmetry": 0.0, "Vzz_axis": "along c", "isotope": "139La", "quadrupole_coupling_size_MHz": 16.0, "highest_NQR_line_MHz": 3.43}, "La2": {"Vzz_1e21_V_per_m2": -1.35, "asymmetry": 0.0, "Vzz_axis": "along c", "isotope": "139La", "quadrupole_coupling_size_MHz": 6.73, "highest_NQR_line_MHz": 1.44}, "La3": {"Vzz_1e21_V_per_m2": 1.41, "asymmetry": 0.0, "Vzz_axis": "along c", "isotope": "139La", "quadrupole_coupling_size_MHz": 7.04, "highest_NQR_line_MHz": 1.51}, "Zn": {"Vzz_1e21_V_per_m2": -0.45, "asymmetry": 0.36, "isotope": "67Zn", "quadrupole_coupling_size_MHz": 1.33, "highest_NQR_line_MHz": 0.389}}}, "ground_state": {"method": "r²SCAN", "program": "dft", "energy_above_hull_meV_per_atom": 30, "magnetic_order": "ferromagnetic", "kind_of_order_is_decided_in_this_method": false}, "notes_on_the_results": {"notes": ["At Sr and Zn, a coarser mesh of k-points may change the gradient by up to a quarter, or by 0.04 × 10²¹ V/m² where it is small.", "The remaining notes are on the crystal's structure and ground state.", "The magnetic order is undecided, since a rougher run with opposed spins, which are slight within the atomic spheres, ended near or below parallel spins and wasn't followed up. DFT often gives a metal weak moments that the real one lacks, so this one's may not be real."]}, "run_times": {"this_property": ["r²SCAN single point with electric field gradients, 2 runs (8 atoms, spin-polarised): 32 s (864 k-points) and 64 s (1,792 k-points) on 16 vCPUs (AMD EPYC)."]}}